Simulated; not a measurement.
{"formula": "Li2CdSiO4", "space_group": "Pmn2_1", "property": "large polarons", "method": {"name": "r²SCAN, by Fröhlich's model and Feynman's solution of it, from the band masses, the Born charges and the vibrations at Γ", "program": "dft", "known_error": "In our tests on six simple semiconductors and halides, the electrons' coupling lay within 20% of the value that follows from measurements in five (listed by Devreese, arXiv:cond-mat/0004497) and was half of it in CuCl (whose measured phonon we took from memory), and holes, edges of d or f bands and compounds of Pb, Bi or Po weren't tested."}, "notes": ["Masses are in electron masses, at the polar phonons' energy from each band edge, and α is the Fröhlich coupling. The model leaves out short-range forces, which can trap a carrier whatever its α.", "Here k is in the reciprocal vectors of the cell that is given.", "The remaining notes are on the crystal's structure and ground state.", "The gap in r²SCAN is typically 20 to 30% too narrow, by our tests."], "structure": {"cell": {"a": 6.505, "b": 5.323, "c": 5.043}, "sites": [["Li", "4b", 0.2495, 0.1703, 0], ["Cd", "2a", 0, 0.3226, 0.4962], ["Si", "2a", 0, 0.6871, 0.0071], ["O", "2a", 0, 0.3854, 0.9329], ["O", "2a", 0, 0.7112, 0.3305], ["O", "4b", 0.2024, 0.8272, 0.8831]], "relaxed_in": "r²SCAN", "starting_structure": "a calculated one from the Materials Cloud three-dimensional crystals database, as copied in the data set Massive Atomic Diversity"}, "values": {"electron_frohlich_coupling": 1.77, "electron_polaron_binding_meV": 126, "electron_polaron_mass_m_e": 0.61, "hole_frohlich_coupling": 4.6, "hole_polaron_binding_meV": 343, "hole_polaron_mass_m_e": null, "mean_longitudinal_polar_phonon_meV": 70}, "ground_state": {"method": "r²SCAN", "program": "dft", "energy_above_hull_meV_per_atom": 0, "magnetic_order": "none"}, "notes_on_the_results": {"notes": ["ε∞ is 3.05 and ε₀ is 6.94, and 1/ε∞ − 1/ε₀, as a mean over directions, is 0.184. The longitudinal polar modes that screen most lie between 23 and 122 meV. One mean stands for them only roughly.", "Electrons, at Γ: the conductivity mass is 0.44, and α uses ⟨√m⟩² = 0.43. Summed over the polar modes, α is 1.77, and with a mean phonon of 70 meV the length √(ħ/2mω) is 11.2 Å. The polaron is bound by 126 meV, and its mass is 0.61.", "Holes, at the zone-boundary point k = (0.5, 0, 0.5): the conductivity mass is 2.7, and α uses ⟨√m⟩² = 3.0, over 2 bands. Summed over the polar modes, α is 4.60, and with a mean phonon of 70 meV the length √(ħ/2mω) is 4.3 Å. The polaron is bound by 343 meV, and its mass is 14. With the band's anisotropy, the coupling adds to the polaron's mass, to first order, as α = 6.29 would in a round band. The bands' mixing, which is left out, would make the polaron heavier. By direction and band, the masses run from about 0.88 to 19 or more, so one mass stands for them only roughly. The polaron's mass counts as no value, since at so strong a coupling it rises steeply with any error in α, and the carrier may trap itself. Many carriers would lie further from the edge than the band was followed, so the conductivity mass and the polaron's mass are rough. Another valley at a point near k = (0.39, 0.5, 0), 0.09 eV further from the gap, is left out.", "Each band within 0.12 eV of an edge is calculated out to 0.4 Å⁻¹ from it, and interpolated smoothly between the calculated directions. The conductivity mass is from the carriers' mean squared speed in those bands, by Boltzmann's weights. Their kT is set to two fifths of the phonons' energy, so that a parabolic band's current would be carried at that energy.", "For the coupling and the range of masses, a band is taken as a parabola in each direction, which understates α and the polaron's mass where it flattens further out. Where it doesn't reach the phonons' energy, the parabola is fitted where it comes nearest to that, and is rough. In the coupling, a split-off band counts by its Boltzmann factor at 300 K, or is left out if it's over 0.04 eV away and flat in some direction. A polaron's mass is the conductivity mass times the factor that Feynman's whole solution gives for the ellipsoid that best fits its band."]}, "run_times": {"this_property": ["r²SCAN DFPT Γ-point phonons, permittivity and Born charges with their ground state (16 atoms, 72 k-points, further k-points of its own for the field's response): 25 s on 16 vCPUs (AMD EPYC).", "r²SCAN single point with band energies, 5 runs (16 atoms, 72 k-points): from 8 s (bands at 10 k-points) to 40 s (bands at 56 k-points) on 4 vCPUs, summing to 79 s.", "r²SCAN single point with band energies (16 atoms, 72 k-points, bands at 10 k-points): 13 s on 4 vCPUs (Intel Xeon).", "Together these used 13 vCPU-minutes."]}}